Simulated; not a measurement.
{"formula": "UVF6", "space_group": "Fm-3m", "property": "magnetic ground state among collinear orders", "method": {"name": "r²SCAN+U (U = 1 eV on uranium and 1 eV on V)", "program": "dft", "known_error": "On oxides and halides with a U in our tests, it told rightly whether a magnet has a net moment or is an antiferromagnet in 158 of 184, missed measured ordered moments by 0.3 μB on average, and gave an order to 10 of 11 that really have none."}, "notes": ["The moments are spins alone, and a site's is that within a sphere whose radius is about 0.4 of its atom's shortest bond.", "The values with spin–orbit coupling rest on a further run, with no atom moved and the spins started along c. All the others leave it out. A small change in an actinide's spin doesn't show that the coupling matters little.", "The moments on uranium are the spins alone, without the orbital moment, which opposes the spin and is usually as large or larger. The real moments on uranium, and their order, may be quite different, or they may vanish.", "In our tests on five chlorides and bromides, the gap in r²SCAN with a U was up to 1.5 eV too narrow. We have tested no fluoride, whose gap may be several eV too narrow."], "caution": "Some of these results are doubtful; see the notes after them.", "structure": {"cell": {"a": 8.515}, "sites": [["U", "4a", 0, 0, 0], ["V", "4b", 0.5, 0.5, 0.5], ["F", "24e", 0.2577, 0, 0]], "relaxed_in": "r²SCAN+U (U = 1 eV on uranium and 1 eV on V)", "starting_structure": "a calculated one from the Alexandria database"}, "values": {"magnetic_order": "ferromagnetic", "kind_of_order_is_decided_in_this_method": true, "net_moment_μB_per_formula_unit": 5.0, "magnetisation_T": 0.38, "site_moments_μB": {"U": 1.73, "V": 2.23}, "with_spin_orbit": {"sizes_of_spin_moments_μB": {"U": 1.62, "V": 2.24}, "net_spin_moment_μB_per_formula_unit": 4.9}, "without_it_on_the_same_k_points": {"sizes_of_spin_moments_μB": {"U": 1.73, "V": 2.23}, "net_spin_moment_μB_per_formula_unit": 5.0}, "list_of_orders": [{"order": "parallel spins", "energy_meV_per_magnetic_atom": 0}, {"order": "spins opposed in 1/3 of the U–V pairs at 4.26 Å and 2/3 of the U–U pairs at 6.07 Å", "energy_meV_per_magnetic_atom": 4.0}, {"order": "spins opposed in 1/3 of the U–V pairs at 4.26 Å and 1/3 of the U–U pairs at 6.07 Å", "energy_meV_per_magnetic_atom": 4.3}, {"order": "U opposed to V (spins opposed in all of the U–V pairs at 4.26 Å and none of the U–U pairs at 6.07 Å)", "energy_meV_per_magnetic_atom": 14.0}]}, "ground_state": {"method": "r²SCAN+U", "program": "dft", "energy_above_hull_meV_per_atom": 53}, "notes_on_the_results": {"notes": ["By their coarse meshes of k-points, the list's energies can be several meV off.", "The pairs that F bridges at over 140° are U–F–V at 4.26 Å (180°).", "This is the lowest state found from nine collinear starts. The list's distances and energies, per U or V atom, are from rougher runs with fewer k-points, on the structure relaxed from parallel spins. With the two compared states relaxed and with the full k-points, the best other state lies 3.5 meV per U or V atom higher. The list leaves out further states, from +6.5 up.", "An order of the f orbitals strains the crystal by up to 1.7% and shifts atoms by up to 0.02 Å, which is averaged out in the structure that is given.", "The electrons with a U may settle in several states, and this is the lowest that a search found in this cell. The orbitals with a U have less symmetry than the starting structure, and the atoms were free to follow. An order of f orbitals can distort a crystal far more here than it really does. A run that starts from free atoms' orbitals, with high parallel spins, ends instead in a metal. That lies 110 meV per atom above the lowest state that a search of the orbitals finds, with both on a starting guess that a learned potential had relaxed and DFT hadn't."]}}